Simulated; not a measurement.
{"formula": "PbS", "space_group": "Fm-3m", "property": "lattice thermal conductivity", "of": {"temperature_K": 600}, "method": {"name": "the phonons' Boltzmann equation with three-phonon, four-phonon and isotope scattering, and wave-like tunnelling between branches, on forces from r²SCAN+rVV10", "program": "The DFT code, phono3py 4.13 and FourPhonon 1.3, with our own scripts for the force constants", "known_error": "In our tests near 300 K, some in PBEsol, crystals that were too anharmonic for this method or had imaginary modes came out at 0.3 to 4 times the measured value."}, "notes": ["Wavevectors q are in the reciprocal axes of the conventional cell.", "The vibrations are calculated without spin–orbit coupling, which can shift them with such heavy atoms.", "The remaining notes are on the crystal's structure and ground state.", "The ground state's two gaps alone don't show whether spin–orbit coupling has inverted the bands.", "Without spin–orbit coupling, the gap in r²SCAN+rVV10 of a compound of Pb, Bi or Po can be far wider than the real one, as it is in PbTe and Bi₂Te₃.", "With spin–orbit coupling a gap in r²SCAN+rVV10 is usually too narrow, unless the bands are inverted, so it needn't be nearer the real one than the gap without."], "caution": "Some of these results are doubtful; see the notes after them.", "structure": {"cell": {"a": 5.941}, "sites": [["Pb", "4a", 0, 0, 0], ["S", "4b", 0.5, 0.5, 0.5]], "relaxed_in": "r²SCAN+rVV10", "starting_structure": "a calculated one from the Materials Project"}, "values": {"conductivity_W_per_m_K": null}, "measured": ["The measured thermal conductivity of the lattice is 2.48 W/(m K), at 300 K, by steady-state heat flow, on a piece of natural galena (Popov et al., Condensed Matter and Interphases, 2020).", "Defects scatter too, so a real sample's value tends to lie below a perfect crystal's."], "ground_state": {"method": "r²SCAN+rVV10", "program": "dft", "energy_above_hull_meV_per_atom": 0, "magnetic_order": "none"}, "notes_on_the_results": {"notes": ["The conductivity isn't settled, since in displacements as large as thermal motion's at 600 K the cubic forces are 33.6% of the harmonic ones, and we trust force constants of the lattice at rest only up to 30%. The fitted force constants give no imaginary phonon.", "Its phonons' widths are on average 23.5% of their frequencies, counting none as over 100%, where we trust this perturbation theory only up to 8%. The solution itself came to 0.86 W/(m K), as a mean over directions. That and the figures below may be far off, and count as no values. In our tests, crystals that were too anharmonic mostly came out at 0.4 to 0.9 times their measured conductivities, but CuI at 4 times. The force constants were fitted to the forces in 72 randomly displaced supercells, with Born charges found by perturbation theory with r²SCAN.", "The heat capacity is 1.57 MJ/(m³ K). In displacements as large as classical thermal motion's, the cubic forces are 34% of the harmonic ones. The strongest bonds set that figure, which says little of a loosely held atom. Over all the modes, most of which carry little heat, the phonons' widths are on average 23.5% of their frequencies. Four-phonon collisions make 30% of the scattering of those that carry the heat.", "Half of the heat is carried by phonons below 89 cm⁻¹, and nine tenths below 174, in a spectrum that reaches 242. Half is carried by free paths of over 0.60 nm, in modes that hold 24% of the heat capacity. Half is carried by phonons that are faster than 2.8 km/s, and half by those that live longer than 0.36 ps. These medians follow whichever modes still carry the heat, so more scattering can raise them.", "By frequency, in steps of 20 cm⁻¹ from zero, the shares of the heat are 10, 16, 11, 9, 6, 9, 13, 9, 8 and 4%, with 4% above 200. By branch, counted from the lowest at each wavevector, they are 19, 11, 21, 20, 19 and 10%.", "These are the 8 modes with the largest shares of the heat on this mesh of 9,261 wavevectors, each with its number of equivalent wavevectors, its frequency, speed and lifetime, and their joint share: branch 3 at q = (1/21, 1/21, 1/21), ×8, 15 cm⁻¹, 3.2 km/s, 7.1 ps, 1.4%; branch 1 at q = (2/21, 0, 0), ×6, 8 cm⁻¹, 1.4 km/s, 39 ps, 1.1%; branch 2 at q = (2/21, 0, 0), ×6, 8 cm⁻¹, 1.4 km/s, 39 ps, 1.1%; branch 1 at q = (2/21, 2/21, 0), ×12, 11 cm⁻¹, 1.4 km/s, 25 ps, 1.1%; branch 1 at q = (5/21, 1/7, 1/21), ×48, 23 cm⁻¹, 1.5 km/s, 5.6 ps, 0.9%; branch 1 at q = (1/7, 1/21, 1/21), ×24, 15 cm⁻¹, 1.8 km/s, 7.4 ps, 0.9%; branch 2 at q = (1/7, 1/21, 1/21), ×24, 16 cm⁻¹, 1.9 km/s, 6.2 ps, 0.9%; branch 3 at q = (1/7, 1/21, 1/21), ×24, 33 cm⁻¹, 3.6 km/s, 1.5 ps, 0.9%. The modes nearest Γ also stand for the longer waves that the mesh misses, so their shares, and those of the lowest frequencies, depend on the mesh. The four-phonon rates are sampled at random, so the lifetime and share of a mode that is scattered mostly that way can be far off.", "It would be 39% higher without four-phonon scattering, the same with one isotope of each element, and 3% lower by relaxation times, which treat every collision as resisting the flow. Tunnelling between modes gives 25% of it, or 0.21 W/(m K), which is left out of the shares of the heat above. Our own correction for the longest sound waves, which phono3py's mesh samples poorly, gives 2% of the conductivity. In grains of 100 nm, whose walls scatter every phonon, it is 0.84 W/(m K), or 98% as much. That includes 0.21 W/(m K) of tunnelling, which was calculated again with the walls' scattering added to the modes' widths. Of the heat in those grains, tunnelling aside, half is carried below 98 cm⁻¹ and nine tenths below 174, and the lowest three branches carry 50%. Tunnelling isn't calculated again for the mean values without four-phonon scattering and with one isotope of each element, but is held at 0.21 W/(m K).", "By the fitted force constants, the lowest optical mode at Γ is 63 cm⁻¹, with 87% of its kinetic energy on S and 13% on Pb; and the lowest mode of the waves that double the cell, at X, is 42 cm⁻¹, moving the atoms mostly across the wavevector, with 98% of its kinetic energy on Pb. A mode can be low because its atoms are heavy, so these shares needn't show which atom is held most loosely.", "At 600 K its phonons are strongly damped. Heat then also shifts their frequencies, which is left out, and can change the value by a third or more.", "A separate calculation of its harmonic spectrum, by frozen waves, found no imaginary mode at its own wavevectors.", "The remaining notes are on the crystal's structure and ground state.", "The crystal's relaxation began in space group Pnma with 8 atoms in the primitive cell, and ended within 0.03 Å of the higher symmetry of space group Fm-3m."]}, "run_times": {"this_property": ["Drawing of randomly displaced supercells: 1 s on 4 vCPUs (AMD EPYC).", "r²SCAN+rVV10 single point, 76 runs: from 4 s (18 atoms, 32 k-points) to 20 s (32 atoms, 32 k-points) on 16 vCPUs (AMD EPYC), summing to 15 min.", "r²SCAN DFPT permittivity and Born charges with their ground state (2 atoms, 9×9×9 k-mesh, further k-points of its own for the field's response): 24 s on 4 vCPUs (AMD EPYC).", "phono3py and FourPhonon, phonon Boltzmann transport with three-phonon scattering and randomly sampled four-phonon processes, after a fit of force constants to given forces (2 atoms, 9,261 three-phonon q-points): 92 s on 16 vCPUs (Intel Xeon).", "Together these used 4.4 vCPU-hours."]}}